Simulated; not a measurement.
{"series": "Guests put into the same voids of amorphous Ni₅₅W₄₅, in which only the guest changes", "guest": "Zr", "host": "amorphous Ni₅₅W₄₅", "what": "One extra Zr atom, put in turn into each cell's roomiest void and the roomiest that lies 4.5 Å or more from that, and the lowest way that was found out of the place in which it comes to rest. That can be the site of a host atom, which it has pushed away. These are single hops, often uphill or with neighbours moving too, and not a path across the film.", "method": "Plane-wave PAW DFT in our DFT code, in neutral cells at the host's own lattice, with a Gaussian smearing of 0.1 eV and no vibrational terms. r²SCAN relaxed the atoms to about 0.025 eV/Å, and ran climbing-image elastic bands to 0.06, at the one k-point (¼, ¼, ¼) and without the program's default test that a top has only one unstable direction. Its energies are single points with a search for lower electronic states, on a shifted 2×2×2 mesh, with a smooth cutoff centred on 510 eV, and are extrapolated to no smearing. PBEsol and RPBE have the same structures, scaled to the host's volume in that functional, with no relaxation or search of their own, so a very low barrier can come out negative. They start from r²SCAN's state, or for a foreign guest from V to Ni afresh, with a moment on it.", "search": "The learned potential PET-MAD-S 1.6 let the guest fall, up to six times, to any lower state that it found within 2 Å or behind a barrier under 0.3 eV. It then pulled it in up to 16 directions until it rested in a well 2 Å or more away, and relaxed up to six of those paths. r²SCAN ran up to four of the lowest. From r²SCAN's start, another learned potential then made bands to up to 32 points around the guest, and r²SCAN ran up to three of the lowest. Where r²SCAN met a lower start, both searches proposed again from there, for up to six rounds in all. r²SCAN's lowest band from the last start that moves the guest 1.8 Å or more is given, with any that ends in a well preferred. In 2 of the voids a like guest's result pointed to a much lower path or site, so its path, or its whole structure with this guest in its place, was tried too, with more rounds from any lower start. ", "definitions": "The solution energy is the cell's with the guest, less the host's and that of an atom of the guest's element. Where the host relaxed to a lower state once the guest was taken out, that state is the reference (host_settled_by_eV). The barrier is the path's top over its start, and the top over the element is the sum of those two. Any settling of the glass along the path counts in its top and end. An element's reference is its crystal, relaxed in each functional: hexagonal close-packed Zr. A rate is (kT/h) exp(−barrier/kT), with that prefactor assumed, for a guest that is already at the start. It ignores the hop back, and so is no rate of diffusion. Neighbours lie within 0.45 Å of the sum of the two covalent radii. Charges and volumes are Bader's, and are null where the program warned of unstable basins at or beside the guest, and for Be, whose charges proved erratic. Moments are Hirshfeld's, and in a host that is otherwise no magnet a small one on the cell alone may be an artefact. atoms_near lists those within 3.6 Å of the guest, by their x, y and z from it in Å. band is at the one k-point, and gives each image's distance of the guest from its start in Å, and its energy in eV. Of the other bands, an unfinished one was usually stopped as too high, so its top is no saddle, and one to no well ends under 0.05 eV below its top. band's_warnings are the program's own codes. estimated_change_at_a_relaxed_volume_eV comes from the pressures and the bulk modulus, and isn't included in any value.", "lab_check": "This missed its check. In 16 scored cases in glasses of metals alone, the main method's mean barrier was on average 48% from the measured activation energy of diffusion (Hahn et al., 1987; Dörner and Mehrer, 1991; Sharma et al., 1994; Faupel et al., 2003; Rigoni et al., 2024), and too low in all, where our mark was 20%. So these single hops' barriers and rates shouldn't be taken for those of long-range diffusion. Changes between guests in one glass were off by a mean of 0.18 eV, or 65% of their measured size, and 8 of the 8 over 0.3 eV had the right sign. Ag's mean barrier in CuZr was 32% over a doubtful measurement that we had set aside beforehand. No solution energy was checked.", "known_errors": "Sites differ, so in nitrides and carbides a case's mean solution energy has a standard error of about 0.24 eV (34% of its typical size), and its mean barrier one of 0.23 eV (18%). In other hosts those are 0.16 eV (26%) and 0.18 eV (16%). A missed path leaves a barrier too high, and a missed site leaves a solution energy too high and usually its barrier too low. A settling of the glass that no run exposed counts as binding, and leaves a solution energy too low. The later rounds of the search lowered the first round's top by over 0.1 eV in 161 of 791 voids. In 5% of hops the motion across the top is chiefly the host's, so the barrier of the guest's own step may differ. In 15 cases, a search twice as hard from another seed moved 90 solution energies by a mean of 0.24 eV (31% of their mean size): 22 down and 14 up by over 0.1 eV, and at worst by 2.0. It moved 88 barriers by a mean of 0.29 eV (22% of their mean size): 22 down and 24 up by over 0.1 eV, and at worst by 2.5. It moved those 15 cases' mean barriers by a mean of 0.16 eV (12% of their mean size). Going from the one k-point to the mesh moved 1309 barriers of voids and vacancies by a mean of 0.05 eV (5% of their mean size), and a 3×3×3 mesh then moved 16 voids' barriers by a mean of 0.02 eV (1% of their mean size). VASP's r²SCAN, on the same structures, differed from 23 barriers by a mean of 0.005 eV (0.5% of their mean size). The test of a top's order left 13 voids' barriers unchanged, 12 of them in metallic glasses. Three more, in trial cells of nitrides, gave no comparison, as the repeat found a lower start. No larger cell was tried.", "the_host": {"cells": "3 periodic cells with no surface, chosen from four or five for a low energy and no strong Bragg peak, though so small a cell can be partly ordered or demixed. Learned potentials quenched them from the melt (NEP89, under 1 GPa, at about 2 and 30 K/ps; PET-MAD-S 1.6 at about 60 K/ps). The learned PET-MAD-S 1.6 annealed each briefly and kept whichever of 520 or more local disturbances, swaps of unlike atoms among them, lowered it, and r²SCAN relaxed it to about zero stress. Such a glass can still settle further, and a deposited film can be more porous, less pure or crystalline.", "atoms_in_a_cell": {"Ni": 55, "W": 45}, "in_r²SCAN_without_spin": {"density_g_cm3": 14.75, "one_cell's_rough_bulk_modulus_GPa": 280, "states_at_the_Fermi_level_per_eV_and_atom": 0.85, "mean_Bader_charges_e": {"Ni": -0.38, "W": 0.46}}}, "over_the_voids": {"solution_energy_eV": {"count": 6, "mean": {"r²SCAN": -0.28, "PBEsol": -0.3, "RPBE": -0.29}, "r²SCAN's_range": [-1.07, 1.08], "r²SCAN's_standard_error": 0.33, "methods'_agreement_beyond_0.05_eV": {"on_each_member's_sign": {"agree": 6, "disagree": 0}, "on_each_pair's_order": {"agree": 15, "disagree": 0}}}, "barrier_eV": {"count": 6, "mean": {"r²SCAN": 2.72, "PBEsol": 2.76, "RPBE": 2.5}, "r²SCAN's_range": [1.56, 3.94], "r²SCAN's_standard_error": 0.31, "methods'_agreement_beyond_0.05_eV": {"on_each_member's_sign": {"agree": 6, "disagree": 0}, "on_each_pair's_order": {"agree": 13, "disagree": 1, "too_close_to_tell": 1}}}, "top_over_the_element_eV": {"count": 6, "mean": {"r²SCAN": 2.44, "PBEsol": 2.46, "RPBE": 2.21}, "r²SCAN's_range": [2.1, 2.87], "r²SCAN's_standard_error": 0.15, "methods'_agreement_beyond_0.05_eV": {"on_each_member's_sign": {"agree": 6, "disagree": 0}, "on_each_pair's_order": {"agree": 10, "disagree": 2, "too_close_to_tell": 3}}}}, "voids": [{"cell": 1, "took_the_site_of_a_host_atom": "Ni", "solution_energy_eV": {"r²SCAN": -0.77, "PBEsol": -0.92, "RPBE": -0.79}, "barrier_eV": {"r²SCAN": 2.86, "PBEsol": 2.92, "RPBE": 2.65}, "top_over_the_element_eV": {"r²SCAN": 2.1, "PBEsol": 2.0, "RPBE": 1.85}, "end_over_start_eV": {"r²SCAN": 1.93, "PBEsol": 1.95, "RPBE": 1.77}, "log10_of_the_hop's_rate_per_s": {"100 °C": {"r²SCAN": -25.8, "PBEsol": -26.5, "RPBE": -22.8, "spread": 3.7}, "400 °C": {"r²SCAN": -8.3, "PBEsol": -8.7, "RPBE": -6.7, "spread": 2.0}}, "in_r²SCAN": {"start's_distance_from_the_void_Å": 1.9, "at_the_start": {"neighbours": {"Ni": {"count": 7, "shortest_Å": 2.47, "mean_Å": 2.77}, "W": {"count": 8, "shortest_Å": 2.71, "mean_Å": 3.05}}, "charge_e": 1.43, "volume_Å³": 12.6, "moment_μB": 0.0, "atoms_near": "Ni 1.84 -0.41 -1.59; Ni 0.00 2.37 1.33; W 0.15 0.17 2.70; W -2.61 -0.69 -0.50; Ni -1.89 1.80 -0.94; W 2.35 1.45 0.40; Ni 0.56 -2.16 1.72; Ni -1.00 -2.63 -0.26; Ni -1.75 -1.32 1.80; W -0.40 -1.16 -2.56; Ni 0.41 2.74 -0.94; W -2.30 1.44 1.58; W 1.47 -2.77 -0.51; W -0.52 1.49 -3.05; W 2.81 -0.51 2.18"}, "host_atoms_displaced_over_1_Å_at_the_start": {"Ni": 4, "W": 1}, "rise_in_the_cell's_pressure_on_insertion_GPa": 3.94, "estimated_change_at_a_relaxed_volume_eV": {"solution_energy": -0.23, "barrier": -0.16}, "at_the_top": {"neighbours": {"Ni": {"count": 6, "shortest_Å": 2.18, "mean_Å": 2.64}, "W": {"count": 7, "shortest_Å": 2.66, "mean_Å": 3.0}}, "charge_e": 1.3, "volume_Å³": 12.5, "moment_μB": 0.0, "atoms_near": "Ni -0.29 1.52 -1.53; Ni 0.10 -1.74 1.65; Ni -1.51 -2.08 -0.55; W -0.38 0.76 2.52; W 0.99 -2.46 -0.78; Ni 2.67 -0.39 -0.63; W 1.83 2.14 0.08; Ni -2.22 -0.78 1.56; W -2.90 0.06 -0.71; Ni -0.48 2.83 0.96; W -1.02 -0.55 -2.84; W 2.41 0.14 1.95"}, "moving_most_across_the_top": "Ni, 2.2 Å from the guest", "at_the_end": {"neighbours": {"Ni": {"count": 8, "shortest_Å": 2.49, "mean_Å": 2.77}, "W": {"count": 6, "shortest_Å": 2.54, "mean_Å": 2.95}}, "charge_e": 1.42, "volume_Å³": 12.6, "moment_μB": 0.0}, "jump_Å": 2.45, "neighbours_left_behind": 9, "other_atoms_that_moved_over_1_Å": ["Ni 2.8", "Ni 1.4", "Ni 1.4"], "band": [[0.0, 0.0], [0.2, 0.35], [0.6, 1.61], [0.8, 2.8], [1.0, 2.62], [1.5, 1.94], [1.9, 1.42], [2.0, 1.47], [2.0, 1.83], [2.2, 2.03], [2.5, 1.93]], "band's_warnings": ["neb_end_point"], "other_bands'_tops_eV": ["3.07", "4.98 (unfinished)"], "moved_with_spin": false, "rise_in_the_cell's_pressure_from_start_to_top_GPa": 1.19}}, {"cell": 1, "took_the_site_of_a_host_atom": "W", "solution_energy_eV": {"r²SCAN": 0.29, "PBEsol": 0.28, "RPBE": 0.35}, "barrier_eV": {"r²SCAN": 2.51, "PBEsol": 2.65, "RPBE": 2.32}, "top_over_the_element_eV": {"r²SCAN": 2.79, "PBEsol": 2.93, "RPBE": 2.68}, "end_over_start_eV": {"r²SCAN": 1.84, "PBEsol": 1.81, "RPBE": 1.64}, "log10_of_the_hop's_rate_per_s": {"100 °C": {"r²SCAN": -21.0, "PBEsol": -22.9, "RPBE": -18.5, "spread": 4.4}, "400 °C": {"r²SCAN": -5.6, "PBEsol": -6.7, "RPBE": -4.3, "spread": 2.4}}, "in_r²SCAN": {"start's_distance_from_the_void_Å": 3.8, "at_the_start": {"neighbours": {"Ni": {"count": 7, "shortest_Å": 2.48, "mean_Å": 2.64}, "W": {"count": 9, "shortest_Å": 2.74, "mean_Å": 3.17}}, "charge_e": 1.58, "volume_Å³": 12.2, "moment_μB": 0.0, "atoms_near": "Ni -0.44 2.35 0.66; Ni -2.38 -0.87 0.41; Ni 1.98 1.49 0.69; Ni -1.44 -1.00 -1.96; Ni -1.06 -1.12 2.21; Ni 2.31 -0.78 1.23; W 1.26 -2.09 -1.24; Ni 1.42 1.77 -1.63; W 0.26 0.84 2.84; W 0.68 -0.26 -2.99; W 0.46 -2.86 1.36; W 3.02 -0.20 -1.14; W -2.88 0.92 -1.14; W -0.93 2.75 -1.68; W -2.39 1.25 1.99; W -1.24 -3.10 -0.59"}, "host_atoms_displaced_over_1_Å_at_the_start": {"Ni": 7, "W": 6}, "rise_in_the_cell's_pressure_on_insertion_GPa": 4.6, "estimated_change_at_a_relaxed_volume_eV": {"solution_energy": -0.31, "barrier": -0.21}, "at_the_top": {"neighbours": {"Ni": {"count": 8, "shortest_Å": 2.38, "mean_Å": 2.67}, "W": {"count": 7, "shortest_Å": 2.73, "mean_Å": 3.13}}, "charge_e": 1.47, "volume_Å³": 12.2, "moment_μB": 0.0, "atoms_near": "Ni 0.23 0.62 -2.29; Ni -2.21 0.97 0.56; Ni 0.90 -2.04 1.11; Ni -1.65 -1.85 0.71; Ni -0.09 2.57 -0.53; W 1.76 -1.45 -1.50; W -0.34 1.83 2.01; Ni 2.68 -0.21 0.52; Ni 2.12 1.38 -1.15; W -1.33 -0.54 2.71; W -0.27 -3.03 -1.07; W 1.59 -0.06 2.81; Ni 2.08 2.16 1.27; W -2.34 1.60 -1.85; W -0.83 -1.49 -3.11"}, "moving_most_across_the_top": "Ni, 2.6 Å from the guest", "at_the_end": {"neighbours": {"Ni": {"count": 8, "shortest_Å": 2.43, "mean_Å": 2.61}, "W": {"count": 7, "shortest_Å": 2.66, "mean_Å": 3.14}}, "charge_e": 1.39, "volume_Å³": 11.9, "moment_μB": 0.0}, "jump_Å": 2.23, "neighbours_left_behind": 6, "other_atoms_that_moved_over_1_Å": ["Ni 3.4", "Ni 2.5", "Ni 2.1", "W 1.3", "Ni 1.2"], "band": [[0.0, 0.0], [0.1, 0.67], [0.2, 1.54], [0.2, 1.61], [0.2, 1.56], [0.6, 2.14], [1.3, 2.45], [1.9, 2.59], [2.3, 2.45], [2.4, 2.12], [2.2, 1.87]], "other_bands'_tops_eV": ["3.32", "3.20 (unfinished)", "4.67 (unfinished)"], "moved_with_spin": false, "rise_in_the_cell's_pressure_from_start_to_top_GPa": 1.38}}, {"cell": 2, "took_the_site_of_a_host_atom": "Ni", "solution_energy_eV": {"r²SCAN": -0.64, "PBEsol": -0.77, "RPBE": -0.65}, "barrier_eV": {"r²SCAN": 2.78, "PBEsol": 2.96, "RPBE": 2.68}, "top_over_the_element_eV": {"r²SCAN": 2.14, "PBEsol": 2.2, "RPBE": 2.03}, "end_over_start_eV": {"r²SCAN": 0.42, "PBEsol": 0.48, "RPBE": 0.37}, "log10_of_the_hop's_rate_per_s": {"100 °C": {"r²SCAN": -24.7, "PBEsol": -27.2, "RPBE": -23.3, "spread": 3.9}, "400 °C": {"r²SCAN": -7.7, "PBEsol": -9.0, "RPBE": -6.9, "spread": 2.1}}, "in_r²SCAN": {"start's_distance_from_the_void_Å": 1.3, "at_the_start": {"neighbours": {"Ni": {"count": 6, "shortest_Å": 2.43, "mean_Å": 2.68}, "W": {"count": 10, "shortest_Å": 2.72, "mean_Å": 3.11}}, "charge_e": 1.42, "volume_Å³": 12.2, "moment_μB": 0.0, "atoms_near": "Ni -1.80 0.15 1.62; Ni -1.78 -1.95 -0.22; Ni -2.52 0.31 -0.77; Ni -0.85 1.82 -1.78; Ni 0.48 -2.56 0.74; W 0.48 1.58 2.16; W 2.51 -1.17 0.11; W 1.44 0.46 -2.35; W -1.10 -0.59 -2.60; Ni 2.65 1.36 0.15; W -1.66 2.55 0.48; W 0.44 -2.55 -1.72; W 0.85 -1.12 2.85; W 0.97 3.02 -0.30"}, "host_atoms_displaced_over_1_Å_at_the_start": {"Ni": 1}, "rise_in_the_cell's_pressure_on_insertion_GPa": 3.76, "estimated_change_at_a_relaxed_volume_eV": {"solution_energy": -0.21, "barrier": -0.29}, "at_the_top": {"neighbours": {"Ni": {"count": 7, "shortest_Å": 2.67, "mean_Å": 2.92}, "W": {"count": 9, "shortest_Å": 2.79, "mean_Å": 3.2}}, "charge_e": 1.51, "volume_Å³": 13.8, "moment_μB": 0.0, "atoms_near": "Ni -1.60 1.70 -1.28; Ni 2.30 1.31 0.77; W 2.18 -1.48 0.91; W -0.04 -1.46 -2.42; Ni -1.70 -0.25 2.25; Ni -2.83 0.18 0.31; Ni -0.15 -2.43 1.53; W 0.08 1.37 2.55; W 0.48 2.97 0.31; W -2.36 -0.64 -1.79; Ni -2.23 -2.12 0.34; Ni 3.20 -0.12 -0.98; W -2.08 2.43 1.02; W -0.14 -3.36 -0.64; Ni 2.15 -2.20 -1.58"}, "moving_most_across_the_top": "W, 2.8 Å from the guest", "at_the_end": {"neighbours": {"Ni": {"count": 7, "shortest_Å": 2.56, "mean_Å": 2.78}, "W": {"count": 8, "shortest_Å": 2.74, "mean_Å": 2.98}}, "charge_e": 1.49, "volume_Å³": 12.4, "moment_μB": 0.0}, "jump_Å": 2.44, "neighbours_left_behind": 9, "other_atoms_that_moved_over_1_Å": ["W 3.0", "Ni 2.3", "W 2.1"], "band": [[0.0, 0.0], [0.4, 0.58], [0.7, 2.8], [1.2, 2.32], [1.9, 2.16], [2.3, 1.71], [2.4, 0.49]], "other_bands'_tops_eV": ["3.03", "3.04"], "moved_with_spin": false, "rise_in_the_cell's_pressure_from_start_to_top_GPa": 2.06}}, {"cell": 2, "took_the_site_of_a_host_atom": "W", "solution_energy_eV": {"r²SCAN": -1.07, "PBEsol": -1.06, "RPBE": -1.19}, "barrier_eV": {"r²SCAN": 3.94, "PBEsol": 3.88, "RPBE": 3.44}, "top_over_the_element_eV": {"r²SCAN": 2.87, "PBEsol": 2.83, "RPBE": 2.25}, "end_over_start_eV": {"r²SCAN": 1.39, "PBEsol": 1.32, "RPBE": 1.23}, "log10_of_the_hop's_rate_per_s": {"100 °C": {"r²SCAN": -40.3, "PBEsol": -39.5, "RPBE": -33.6, "spread": 6.7}, "400 °C": {"r²SCAN": -16.4, "PBEsol": -15.9, "RPBE": -12.6, "spread": 3.8}}, "in_r²SCAN": {"start's_distance_from_the_void_Å": 2.0, "at_the_start": {"neighbours": {"Ni": {"count": 11, "shortest_Å": 2.55, "mean_Å": 2.79}, "W": {"count": 5, "shortest_Å": 2.87, "mean_Å": 3.2}}, "charge_e": 1.6, "volume_Å³": 12.6, "moment_μB": 0.0, "atoms_near": "Ni -1.11 -0.97 2.08; Ni -0.07 2.35 -1.07; Ni -2.54 -0.50 0.19; Ni 0.57 0.31 -2.52; Ni 2.26 0.09 1.30; Ni -1.08 -2.53 0.05; Ni 1.38 -2.30 0.64; W 0.85 2.41 1.32; Ni 2.35 1.59 -0.66; Ni 2.49 -0.96 -1.18; W 0.45 -2.19 -1.92; Ni -1.82 -0.91 -2.23; W -2.02 2.45 0.62; Ni -1.17 1.55 2.74; W -2.53 1.39 -1.83; W 1.18 -1.34 3.01"}, "host_atoms_displaced_over_1_Å_at_the_start": {"Ni": 3, "W": 2}, "rise_in_the_cell's_pressure_on_insertion_GPa": 4.32, "estimated_change_at_a_relaxed_volume_eV": {"solution_energy": -0.28, "barrier": -0.28}, "at_the_top": {"neighbours": {"Ni": {"count": 12, "shortest_Å": 2.44, "mean_Å": 2.83}, "W": {"count": 4, "shortest_Å": 2.8, "mean_Å": 3.22}}, "charge_e": 1.53, "volume_Å³": 12.9, "moment_μB": 0.0, "atoms_near": "Ni -1.95 1.27 -0.74; Ni 2.15 0.06 1.35; Ni -1.29 -1.13 2.04; Ni 1.20 -2.30 0.64; Ni -0.14 2.61 -0.91; Ni -1.24 -2.49 -0.06; W 0.64 2.37 1.36; Ni 2.24 1.59 -0.58; W 0.28 -2.03 -1.93; Ni 2.40 -1.03 -1.08; Ni -2.76 -0.66 0.23; Ni 0.24 0.32 -3.12; Ni -2.09 -0.89 -2.21; Ni -1.48 1.38 2.67; W 0.98 -1.39 3.03"}, "moving_most_across_the_top": "Ni, 2.4 Å from the guest", "at_the_end": {"neighbours": {"Ni": {"count": 10, "shortest_Å": 2.51, "mean_Å": 2.76}, "W": {"count": 5, "shortest_Å": 2.76, "mean_Å": 2.96}}, "charge_e": 1.48, "volume_Å³": 12.1, "moment_μB": 0.0}, "jump_Å": 2.71, "neighbours_left_behind": 9, "other_atoms_that_moved_over_1_Å": ["Ni 2.4"], "band": [[0.0, 0.0], [0.4, 1.47], [0.4, 3.23], [0.2, 3.95], [0.5, 3.02], [0.8, 2.45], [0.9, 1.76], [1.1, 1.77], [1.9, 2.38], [2.3, 1.96], [2.7, 1.36]], "other_bands'_tops_eV": ["4.01", "4.90 (unfinished)"], "moved_with_spin": false, "rise_in_the_cell's_pressure_from_start_to_top_GPa": 1.81}}, {"cell": 3, "solution_energy_eV": {"r²SCAN": 1.08, "PBEsol": 1.17, "RPBE": 1.01}, "barrier_eV": {"r²SCAN": 1.56, "PBEsol": 1.6, "RPBE": 1.57}, "top_over_the_element_eV": {"r²SCAN": 2.65, "PBEsol": 2.77, "RPBE": 2.58}, "end_over_start_eV": {"r²SCAN": 0.09, "PBEsol": 0.02, "RPBE": 0.01}, "log10_of_the_hop's_rate_per_s": {"100 °C": {"r²SCAN": -8.2, "PBEsol": -8.7, "RPBE": -8.3, "spread": 0.5}, "400 °C": {"r²SCAN": 1.4, "PBEsol": 1.2, "RPBE": 1.4, "spread": 0.2}}, "in_r²SCAN": {"start's_distance_from_the_void_Å": 3.0, "at_the_start": {"neighbours": {"Ni": {"count": 9, "shortest_Å": 2.48, "mean_Å": 2.73}, "W": {"count": 6, "shortest_Å": 2.72, "mean_Å": 2.97}}, "charge_e": 1.47, "volume_Å³": 11.9, "moment_μB": 0.0, "atoms_near": "Ni 0.85 0.73 2.21; Ni 1.87 1.64 0.24; Ni -2.30 1.01 -0.24; Ni 2.40 -0.73 -0.60; Ni -2.05 -1.54 0.50; Ni 1.42 1.07 -2.05; W 0.44 -2.67 -0.22; Ni -0.84 0.96 -2.43; W -0.18 2.83 -0.63; W -1.79 -1.45 -1.98; W -2.06 0.13 2.24; Ni -0.91 2.32 1.76; W 0.68 -1.31 -2.68; W 0.04 -1.69 2.57; Ni 2.28 -2.16 1.34"}, "host_atoms_displaced_over_1_Å_at_the_start": {"Ni": 9, "W": 2}, "rise_in_the_cell's_pressure_on_insertion_GPa": 4.84, "estimated_change_at_a_relaxed_volume_eV": {"solution_energy": -0.34, "barrier": -0.12}, "at_the_top": {"neighbours": {"Ni": {"count": 8, "shortest_Å": 2.45, "mean_Å": 2.66}, "W": {"count": 7, "shortest_Å": 2.87, "mean_Å": 3.21}}, "charge_e": 1.56, "volume_Å³": 12.4, "moment_μB": 0.0, "atoms_near": "Ni 0.28 2.43 0.11; Ni 0.60 -1.95 1.49; Ni 1.49 -0.57 -1.96; Ni -1.12 1.36 1.86; Ni 0.02 1.49 -2.14; Ni 2.39 -0.07 1.19; Ni -2.59 0.93 -0.18; W -1.48 -2.46 -0.09; W -1.62 -1.16 2.38; W -0.95 -0.77 -2.86; Ni 0.59 -0.12 3.08; W 0.74 -2.72 -1.43; W 2.46 1.81 -0.93; W 1.47 2.04 2.14; Ni 2.67 -2.24 0.21"}, "moving_most_across_the_top": "Ni, 2.8 Å from the guest", "at_the_end": {"neighbours": {"Ni": {"count": 10, "shortest_Å": 2.43, "mean_Å": 2.76}, "W": {"count": 6, "shortest_Å": 2.71, "mean_Å": 3.03}}, "charge_e": 1.48, "volume_Å³": 12.0, "moment_μB": 0.0}, "jump_Å": 2.34, "neighbours_left_behind": 6, "other_atoms_that_moved_over_1_Å": ["Ni 2.4", "W 2.3", "Ni 2.3", "Ni 2.3"], "band": [[0.0, 0.0], [0.1, 0.69], [0.2, 0.96], [0.8, 1.4], [1.6, 1.53], [2.1, 1.12], [2.2, 1.33], [2.2, 1.33], [2.3, 1.17], [2.3, 0.45], [2.3, 0.1]], "other_bands'_tops_eV": ["2.45", "4.31 (unfinished)"], "moved_with_spin": false, "rise_in_the_cell's_pressure_from_start_to_top_GPa": 0.8}}, {"cell": 3, "took_the_site_of_a_host_atom": "Ni", "solution_energy_eV": {"r²SCAN": -0.57, "PBEsol": -0.51, "RPBE": -0.49}, "barrier_eV": {"r²SCAN": 2.68, "PBEsol": 2.57, "RPBE": 2.34}, "top_over_the_element_eV": {"r²SCAN": 2.1, "PBEsol": 2.06, "RPBE": 1.85}, "end_over_start_eV": {"r²SCAN": 1.22, "PBEsol": 1.25, "RPBE": 1.02}, "log10_of_the_hop's_rate_per_s": {"100 °C": {"r²SCAN": -23.3, "PBEsol": -21.9, "RPBE": -18.7, "spread": 4.6}, "400 °C": {"r²SCAN": -6.9, "PBEsol": -6.1, "RPBE": -4.3, "spread": 2.6}}, "in_r²SCAN": {"start's_distance_from_the_void_Å": 1.5, "at_the_start": {"neighbours": {"Ni": {"count": 9, "shortest_Å": 2.51, "mean_Å": 2.72}, "W": {"count": 7, "shortest_Å": 2.91, "mean_Å": 3.13}}, "charge_e": 1.56, "volume_Å³": 12.2, "moment_μB": 0.0, "atoms_near": "Ni -1.77 1.63 -0.74; Ni 0.59 1.92 -1.67; Ni 0.14 0.46 2.58; Ni 0.11 -1.89 -1.87; Ni -1.09 0.03 -2.48; Ni 2.24 0.40 1.50; Ni -1.86 1.40 1.68; Ni 1.49 0.02 -2.47; W -2.32 -1.61 -0.68; Ni 0.04 -2.89 0.30; W 1.05 -1.80 2.10; W 2.49 -1.54 -0.62; W 0.56 2.86 0.69; W -1.87 -1.27 2.06; W 3.05 1.05 -0.71"}, "host_atoms_displaced_over_1_Å_at_the_start": {"Ni": 2}, "rise_in_the_cell's_pressure_on_insertion_GPa": 4.4, "estimated_change_at_a_relaxed_volume_eV": {"solution_energy": -0.28, "barrier": -0.08}, "at_the_top": {"neighbours": {"Ni": {"count": 7, "shortest_Å": 2.31, "mean_Å": 2.7}, "W": {"count": 7, "shortest_Å": 2.56, "mean_Å": 3.07}}, "charge_e": 1.26, "volume_Å³": 12.6, "moment_μB": 0.0, "atoms_near": "Ni 1.70 1.46 -0.57; W -1.84 -1.22 -1.30; Ni 1.15 -0.99 -2.07; Ni -0.55 2.47 -0.75; W -1.18 -0.39 2.36; W 1.96 -0.85 1.74; Ni -0.01 1.00 -2.60; Ni 1.22 -2.53 0.08; Ni 1.08 1.38 2.31; Ni -1.00 2.21 1.62; W -2.67 1.17 0.20; W -1.22 -3.15 0.37; Ni 0.10 -2.53 2.40; W 3.38 -0.64 -0.79"}, "moving_most_across_the_top": "Ni, 2.3 Å from the guest", "at_the_end": {"neighbours": {"Ni": {"count": 8, "shortest_Å": 2.54, "mean_Å": 2.82}, "W": {"count": 8, "shortest_Å": 2.71, "mean_Å": 3.05}}, "charge_e": 1.45, "volume_Å³": 12.5, "moment_μB": 0.0}, "jump_Å": 2.57, "neighbours_left_behind": 7, "other_atoms_that_moved_over_1_Å": ["Ni 2.6", "W 2.3", "Ni 2.1", "Ni 2.0", "W 1.1"], "band": [[0.0, 0.0], [0.4, 1.0], [0.8, 2.27], [1.4, 2.84], [1.7, 2.57], [1.8, 2.52], [2.0, 2.26], [2.1, 2.23], [2.2, 2.17], [2.4, 1.89], [2.6, 1.31]], "other_bands'_tops_eV": ["2.84", "3.11", "3.54", "3.55 (unfinished)"], "moved_with_spin": false, "rise_in_the_cell's_pressure_from_start_to_top_GPa": 0.58}}], "run_times": ["a search for paths on the learned potential PET-MAD-S 1.6 (101 atoms): 4,652 s on 16 vCPUs (AMD EPYC).", "r²SCAN relaxations and elastic bands in our DFT code, for a guest in a void, 17 runs (101 atoms): 28 to 113 s each on one H100.", "searches for saddles and their ends with a learned potential, and not DFT, 7 runs (101 atoms): 27 to 116 s each on one shared H100.", "a search for paths on the learned potential PET-MAD-S 1.6, 2 runs (101 atoms): 2,785 to 3,791 s each on 4 vCPUs (AMD EPYC).", "searches for lower electronic states, and single points in r²SCAN, PBEsol and RPBE, in our DFT code, 7 runs (100 to 101 atoms): 49 to 145 s each on one H100.", "r²SCAN relaxation of an element's crystal in our DFT code (2 atoms): 12 s on 8 vCPUs (AMD EPYC).", "PBEsol relaxation of an element's crystal in our DFT code (2 atoms): 8 s on 8 vCPUs (AMD EPYC).", "RPBE relaxation of an element's crystal in our DFT code (2 atoms): 9 s on 8 vCPUs (AMD EPYC).", "searches for lower electronic states, and single points in r²SCAN, PBEsol and RPBE, in our DFT code, 2 runs (100 atoms): 46 to 49 s each on one H200."]}